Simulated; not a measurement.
{"formula": "Tl2Hg3Te4", "space_group": "C2/c", "property": "relaxed structure and ground state", "method": {"name": "r²SCAN+rVV10", "program": "dft", "spin_orbit_shift_from": {"band gap": "r²SCAN+rVV10+SOC", "formation energy": "r²SCAN+rVV10+SOC"}, "in_general": "The crystal is relaxed with density functional theory in a plane-wave PAW code, using r²SCAN+rVV10, with spin. That is r²SCAN, a meta-GGA functional, with the nonlocal rVV10 term for dispersion forces. DFT starts from a learned potential's guess (PET-MAD or PET-OMat) where that lies near the starting structure, and from the starting structure too where the guess goes far. A few collinear magnetic orders are tried wherever a moment survives, and the relaxation keeps the starting symmetry unless such an order lowers it. All this is at 0 K, for perfectly ordered crystals, without zero-point energy, spin–orbit coupling or a Hubbard U."}, "caution": "Some of these results are doubtful; see the notes after them.", "structure": {"cell": {"a": 12.718, "b": 7.432, "c": 13.809, "beta": 117.38}, "sites": [["Tl", "8f", 0.1561, 0.0887, 0.0424], ["Hg", "4e", 0, 0.1399, 0.25], ["Hg", "8f", 0.0571, 0.3749, 0.6521], ["Te", "8f", 0.1064, 0.3658, 0.4368], ["Te", "8f", 0.1872, 0.0964, 0.7698]], "relaxed_in": "r²SCAN+rVV10", "starting_structure": "a measured one from the Crystallography Open Database", "before_relaxation": {"space_group": "C2/c", "cell": {"a": 12.648, "b": 7.357, "c": 13.701, "beta": 117.48}, "sites": [["Tl", "8f", 0.1516, 0.0912, 0.0383], ["Hg", "4e", 0, 0.1381, 0.25], ["Hg", "8f", 0.0692, 0.3858, 0.6519], ["Te", "8f", 0.1053, 0.3702, 0.4337], ["Te", "8f", 0.185, 0.0987, 0.7702]]}}, "values": {"volume_Å3_per_atom": 32.19, "density_g_per_cm3": 8.72, "formation_energy_eV_per_atom": -0.239, "cohesive_energy_eV_per_atom": 2.12, "band_gap_eV": 0.96, "least_direct_gap_eV": 0.96, "formation_energy_with_spin_orbit_eV_per_atom": -0.221, "band_gap_with_spin_orbit_eV": 0.82, "magnetic_order": "none"}, "measured": ["Measured at an unlisted temperature: a = 12.648 Å, b = 7.357 Å, c = 13.701 Å and β = 117.48° (Johnsen et al., Chemistry of Materials, 2011; COD 4000819). The relaxed volume is 2.5% larger. In the measured cell, the relaxed fractional coordinates put every atom within 0.18 Å of its measured place."], "notes_on_the_results": {"notes": ["Relaxed Tl₂Hg₃Te₄: space group C2/c, 18 atoms in the primitive cell, 32.19 Å³ per atom, 8.72 g/cm³", "Neighbours: Tl has 4 Te at 3.28 to 3.62 Å and 1 Hg at 3.52 Å [TlTe₄, all to one side, with angles of 64 to 153°; 2 more Te at 3.96 to 4.04 Å]. Hg1 has 4 Te (2 at 2.84 and 2 at 2.87 Å) [HgTe₄ tetrahedron, angles 104 to 118°]. Hg2 has 4 Te (2 at 2.68, 1 at 3.31 and 1 at 3.35 Å, the nearest two 165° apart) and 1 Tl at 3.52 Å [HgTe₄, with angles of 75 to 165°]. Te1 has 3 Hg (1 at 2.68, 1 at 2.84 and 1 at 3.31 Å, the nearest two 94° apart) and 2 Tl at 3.34 and 3.62 Å. Te2 has 3 Hg (1 at 2.68, 1 at 2.87 and 1 at 3.35 Å, the nearest two 99° apart) and 2 Tl at 3.28 and 3.38 Å. The shortest Hg–Hg distance is 3.61 Å and Tl–Tl 3.82 Å.", "DFT ends in this structure both from the starting structure and from a learned potential's guess.", "Formation energy: −0.239 eV per atom, from hcp Tl (space group P6_3/mmc), solid Hg (space group R-3m) and trigonal Te (space group P3_121).", "Magnetism: no moments survive from a start with parallel spins.", "Band gap (r²SCAN+rVV10): 0.96 eV, direct, at Γ.", "Band gap in r²SCAN+rVV10, with spin–orbit coupling: 0.82 eV, against 0.96 eV without it. The edges weren't searched for, so the gap with it may be narrower. With it the gap is direct, or nearly so.", "In r²SCAN+rVV10 the coupling raises the formation energy by 0.018 eV per atom, to −0.221."], "on_the_method": {"caveats": ["The edges weren't searched for, so the gap with spin–orbit coupling may be narrower. With it the gap is direct, or nearly so."]}}, "run_times": {"this_calculation": ["r²SCAN+rVV10 single point, 3 runs (18 atoms): from 18 s (15 k-points, spin-polarised) to 31 s (24 k-points) on 4 vCPUs (Intel Xeon), summing to 70 s.", "r²SCAN+rVV10 single point, 2 runs (18 atoms, 120 k-points): 13 to 14 s each on 16 vCPUs (AMD EPYC).", "r²SCAN+rVV10 relaxation, 5 runs (18 atoms): from 19 s to 65 s (both of those: 15 k-points, 5 steps) on 4 vCPUs, summing to 3.4 min.", "r²SCAN+rVV10 single point with band energies, 2 runs (18 atoms, 50 k-points): 49 s (bands at 22 k-points) and 62 s (bands at 90 k-points) on 4 vCPUs.", "r²SCAN+rVV10+SOC single point with band energies (18 atoms, 24 k-points, bands at 10 k-points): 80 s on 4 vCPUs (Intel Xeon 6975P-C).", "Together these used 38 vCPU-minutes."]}}